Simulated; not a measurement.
{"formula": "K2VBr4Cl2", "space_group": "C2/m", "property": "refractive index and optical absorption", "method": {"name": "r²SCAN+U+rVV10 by independent particles, moved to HSE06's gap, without excitons, local fields, phonons or spin–orbit coupling", "program": "dft", "known_error": "We have no test on magnets, and in our tests on 54 other crystals with direct gaps over 1.2 eV, it missed the refractive index measured below the gap by 3% on average."}, "notes": ["HSE06 can hold up moments and open a false gap in a compound that is really a metal, as many with one d electron or a mixed valence are.", "The onsets share the error of HSE06's gap. In our tests on 44 magnetic insulators of 3d metals, HSE06 missed the measured gap, mostly an edge of absorption, by 0.7 eV on average, and was usually too wide.", "The remaining notes are on the crystal's structure and ground state.", "In our tests on five chlorides and bromides, the gap in r²SCAN with a U was up to 1.5 eV too narrow.", "r²SCAN+U+rVV10 can choose the wrong magnetic order, or give one to a crystal that really has none.", "A U can give moments to a compound with one d electron that really has none, as it does the metal SrVO₃, and VO₂, whose ions really pair."], "caution": "Some of these results are doubtful; see the notes after them.", "values": {"refractive_index_at_long_wavelengths": 2.08, "electronic_permittivity": 4.33, "refractive_index_at_589_nm": 2.53, "refractive_index_at_589_nm_by_polarisation": {"at 36° from c": 2.34, "at 35° from b": 2.4, "at 52° from a": 2.82}, "birefringence_at_long_wavelengths": 0.119, "birefringence_at_589_nm": 0.484, "abbe_number": null, "onset_of_direct_absorption_at_1_per_μm_eV": 2.12, "onset_above_band_gap_eV": 0.33, "onset_of_direct_absorption_at_10_per_μm_eV": 2.3, "direct_absorption_at_589_nm_per_μm": 0.77, "efficiency_of_an_ideal_solar_cell_0.5_μm_thick_by_direct_absorption_percent": 17.6}, "structure": {"cell": {"a": 11.828, "b": 7.376, "c": 7.457, "beta": 129.54}, "sites": [["K", "4i", 0.249, 0, 0.7729], ["V", "2a", 0, 0, 0], ["Br", "8j", 0.0245, 0.2405, 0.2621], ["Cl", "4i", 0.2448, 0, 0.2089]], "relaxed_in": "r²SCAN+U+rVV10 (U = 1 eV on V)", "starting_structure": "a calculated one, made by putting other elements into a structure from the Materials Project or the Crystallography Open Database and relaxing it with the learned potential PET-OMat"}, "ground_state": {"method": "r²SCAN+U+rVV10", "program": "dft", "energy_above_hull_meV_per_atom": 7, "magnetic_order": "antiferromagnetic", "kind_of_order_is_decided_in_this_method": false}, "notes_on_the_results": {"notes": ["Every transition is moved up by 0.93 eV, which makes the least direct gap 1.80 eV, as in HSE06. That is also its band gap.", "The transition across r²SCAN+U+rVV10's least direct gap is forbidden or nearly so: its Kane energy 2|p|²/m is under 0.01 eV. The first transition at that point whose mean Kane energy is 1 eV or more lies 2.82 eV higher.", "Direct absorption that is under 1 per μm, but can still matter in a thick piece, begins at the least direct gap of 1.80 eV.", "Some polarisation reaches 1 per μm at 2.08 eV, and at 2.22 eV all of them do, a spread of 0.14 eV. The first polarisation lies at 48° from a and the last at 44° from c, 90° apart.", "Up to 9 eV, the mean ε₂, smoothed by 0.1 eV, has 5 peaks, of which the lowest in energy and the most prominent are 3.7 at 2.5 eV, 2.4 at 3.3 eV, 4.0 at 4.6 eV and 1.8 at 6.8 eV.", "Light of 589 nm lies above the direct gap, so the index there is the real part of a complex one, which we haven't tested and which can change fast with the wavelength. The mean index doesn't rise from 656 nm to 486, where it is 2.33 and 2.20, so it has no Abbe number.", "Sunlight (AM1.5G) offers 19.7 mA/cm² above the band gap of 1.80 eV, of which a film 500 nm thick on a mirror, with no reflection at its front, absorbs 12.9. With only the radiative loss of a perfect absorber with that gap, a film's efficiency would be 17.6%. That is as uncertain as the absorption near the edge.", "The shift exceeds the gap that it corrects, so the strength of the absorption near the edge is uncertain. Where that absorption is strong, the index is uncertain too, even at long wavelengths. In a magnet one shift for all transitions is crude, and those within an ion's own shell, which colour many such crystals, are missing.", "The remaining notes are on the crystal's structure and ground state.", "The magnetic order is undecided, since the lowest states are too close to rank with confidence."]}, "run_times": {"this_property": ["HSE06 single point with band energies (18 atoms, 18 k-points, bands at 8 k-points, spin-polarised): 51 s on 32 vCPUs (Intel Xeon).", "r²SCAN+U+rVV10 single point with independent-particle optics (18 atoms, 72 k-points, 36-point k-mesh for the optics, 173 bands, k·p interpolation between the k-points, spin-polarised): 42 s on 16 vCPUs (AMD EPYC).", "r²SCAN+U+rVV10 single point with independent-particle optics (18 atoms, 72 k-points, 1 k-point for the optics, 38 empty bands, spin-polarised): 2.4 min on 16 vCPUs (Intel Xeon).", "Together these used 76 vCPU-minutes."]}}